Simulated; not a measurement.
{"material": "amorphous Hf₀.₉Sc₀.₁O₁.₉₅ on GaP", "family": "amorphous insulators on silicon, germanium and other cubic channels", "design": {"channel": "GaP", "host": "Hf", "guest": "Sc", "share": 0.1, "nitrogen": 0}, "what": "one periodic stack of amorphous Hf₀.₉Sc₀.₁O₁.₉₅ and GaP(001), with two interfaces", "formula": "Ga48Hf36Sc4O90P40", "method": "A stack is periodic, with two abrupt interfaces on GaP(001), and has no native oxide, interlayer, hydrogen or fixed charge. Both of the channel's faces end in Ga. The insulator has just enough extra anions to take the electrons of the faces' cut bonds. The insulator was melted and quenched between the faces by the learned potential PET-MAD, with every mass set to 25 u, under restraints that keep the channel whole, its back bonds free of anions, the anions apart and the film unpolarised. Then r²SCAN relaxed it for up to about eight steps at one k-point, with the channel's inner planes held, and lined up the two sides by the potentials at their atoms. The insulator's edges are medians over 6 cells of the glass alone, which PET-MAD quenched and r²SCAN relaxed. They are from PBE0 with 1/ε∞ of exact exchange, in one snapshot of PET-MAD's zero-point and 300 K vibrations. The channel's edges are HSE06's at r²SCAN's lattice, with the valence edge raised as spin–orbit coupling raises r²SCAN's. The code is our DFT code, but for the channel's lattice and spin–orbit shift and the glass's ε∞, which are VASP's.", "check_against_measurements": {"summary": "This method failed its check, against internal photoemission from one group on 12 channels and photoemission from seven groups on silicon. Between channels, a change in the insulator's conduction edge over the channel's valence edge was 0.68 eV off (root mean square), where 0.5 was allowed and predicting no change gives 0.70. A change of insulator was 0.69 eV off for electrons, against 0.64, and 0.87 for holes, against 0.92. Without silica, both were about twice as far off as predicting no change. Against internal photoemission, the conduction edges of insulators other than silica lay 0.5 eV too low on silicon, on average, and 0.5 eV too high on germanium. Barriers for holes were 0.7 eV too high on average, and Al₂O₃'s and HfO₂'s on silicon 0.9 to 2.3 eV too high. Nine of the alloy channels weren't compared, SiGe among them. The channel's gap, which the barrier for electrons subtracts, is unchecked, as are the density, the permittivity and the bonds.", "properties": {}}, "caveats": ["The potential feels no long-range field, and it sets where the ions near the interface end up, and so the interface's dipole. Melting eight pairs again in r²SCAN moved their mean barriers by up to 0.7 eV, and the standard errors leave that out.", "A stack has a gap if r²SCAN gives it over 0.3 eV at its one k-point. The others are averaged in, and the mean is unsound if they are the majority.", "By our own rule, a cell is partly crystallised if its cations' strongest Bragg peak is over half a perfect crystal's. Glassy ones have 0.15 to 0.4 of it, and some lie between.", "The hybrid's gaps of these glasses can miss those of real films by about 2 eV either way. Silica's is 9.9 eV against a measured 8.9 (Afanas'ev and Stesmans, 2000)."], "this_stack": {"electron_barrier_ev": 1.621, "hole_barrier_ev": 2.203, "r2scan_gap_at_one_k_point_ev": 2.128}, "mean_of_all_stacks": {"electron_barrier_ev": 1.496, "hole_barrier_ev": 2.329, "percent_with_a_gap": 100.0}, "partly_crystallised": false, "strongest_bragg_peak_of_the_cations": 0.364, "mean_atom_of_the_channel_faces": {"bonds_to_insulator_anions": 1.938, "bonds_to_insulator_cations": 0.062, "bonds_along_the_face": 0.0, "share_with_under_four_bonds": 0.062}, "largest_force_left_ev_angstrom": 0.038, "quench_ps": 13.8, "structure_from_learned_potential": {"lattice_angstrom": [[10.9, 0.0, 0.0], [0.0, 10.9, 0.0], [0.0, 0.0, 30.673]], "sites_fractional": [["Ga", 0.9715, 0.985, 0.4457], ["Ga", 0.2466, 0.2494, 0.44], ["Ga", 0.0243, 0.5161, 0.4428], ["Ga", 0.2327, 0.7381, 0.4514], ["Ga", 0.5375, 0.0181, 0.4334], ["Ga", 0.7369, 0.2205, 0.4467], ["Ga", 0.5376, 0.5324, 0.4499], ["Ga", 0.7571, 0.7441, 0.4382], ["P", 0.1296, 0.3803, 0.3965], ["P", 0.3768, 0.1193, 0.4001], ["P", 0.1221, 0.8744, 0.4052], ["P", 0.3777, 0.6267, 0.406], ["P", 0.6252, 0.3724, 0.4058], ["P", 0.8724, 0.1222, 0.3974], ["P", 0.6268, 0.8644, 0.3948], ["P", 0.8805, 0.6161, 0.3985], ["Ga", 0.9997, 0.2516, 0.3553], ["Ga", 0.2469, 0.9943, 0.3568], ["Ga", 0.0022, 0.7513, 0.3563], ["Ga", 0.257, 0.5053, 0.3559], ["Ga", 0.5007, 0.254, 0.3566], ["Ga", 0.7513, 0.0, 0.353], ["Ga", 0.4911, 0.7443, 0.355], ["Ga", 0.7486, 0.4921, 0.3565], ["P", 0.125, 0.125, 0.3109], ["P", 0.375, 0.375, 0.3109], ["P", 0.125, 0.625, 0.3109], ["P", 0.375, 0.875, 0.3109], ["P", 0.625, 0.125, 0.3109], ["P", 0.875, 0.375, 0.3109], ["P", 0.625, 0.625, 0.3109], ["P", 0.875, 0.875, 0.3109], ["Ga", 0.0, 0.0, 0.2665], ["Ga", 0.25, 0.25, 0.2665], ["Ga", 0.0, 0.5, 0.2665], ["Ga", 0.25, 0.75, 0.2665], ["Ga", 0.5, 0.0, 0.2665], ["Ga", 0.75, 0.25, 0.2665], ["Ga", 0.5, 0.5, 0.2665], ["Ga", 0.75, 0.75, 0.2665], ["P", 0.125, 0.375, 0.2221], ["P", 0.375, 0.125, 0.2221], ["P", 0.125, 0.875, 0.2221], ["P", 0.375, 0.625, 0.2221], ["P", 0.625, 0.375, 0.2221], ["P", 0.875, 0.125, 0.2221], ["P", 0.625, 0.875, 0.2221], ["P", 0.875, 0.625, 0.2221], ["Ga", 0.0, 0.25, 0.1777], ["Ga", 0.25, 0.0, 0.1777], ["Ga", 0.0, 0.75, 0.1777], ["Ga", 0.25, 0.5, 0.1777], ["Ga", 0.5, 0.25, 0.1777], ["Ga", 0.75, 0.0, 0.1777], ["Ga", 0.5, 0.75, 0.1777], ["Ga", 0.75, 0.5, 0.1777], ["P", 0.125, 0.125, 0.1333], ["P", 0.375, 0.375, 0.1333], ["P", 0.125, 0.625, 0.1333], ["P", 0.375, 0.875, 0.1333], ["P", 0.625, 0.125, 0.1333], ["P", 0.875, 0.375, 0.1333], ["P", 0.625, 0.625, 0.1333], ["P", 0.875, 0.875, 0.1333], ["Ga", 0.0067, 0.9982, 0.0844], ["Ga", 0.2544, 0.2489, 0.09], ["Ga", 0.0015, 0.5011, 0.0886], ["Ga", 0.2459, 0.7541, 0.0852], ["Ga", 0.501, 0.9993, 0.0892], ["Ga", 0.7567, 0.2461, 0.0881], ["Ga", 0.4959, 0.5044, 0.09], ["Ga", 0.7501, 0.7502, 0.0907], ["P", 0.1339, 0.3765, 0.0457], ["P", 0.3849, 0.1307, 0.0454], ["P", 0.139, 0.8836, 0.0342], ["P", 0.3721, 0.6228, 0.0419], ["P", 0.6355, 0.3878, 0.0492], ["P", 0.8812, 0.1279, 0.0386], ["P", 0.625, 0.8717, 0.0457], ["P", 0.8855, 0.6407, 0.0468], ["Ga", 0.0425, 0.2369, 0.9989], ["Ga", 0.2655, 0.0408, 0.9891], ["Ga", 0.9904, 0.767, 0.9934], ["Ga", 0.2694, 0.4774, 0.997], ["Ga", 0.5073, 0.2733, 0.0073], ["Ga", 0.7688, 0.9722, 0.002], ["Ga", 0.5099, 0.7388, 0.0005], ["Ga", 0.745, 0.5311, 0.0076], ["O", 0.0062, 0.4795, 0.7749], ["O", 0.2974, 0.1187, 0.7752], ["Hf", 0.3543, 0.3819, 0.911], ["Hf", 0.5398, 0.3463, 0.7281], ["Sc", 0.7784, 0.9662, 0.5138], ["O", 0.1476, 0.9139, 0.6431], ["Hf", 0.3065, 0.0164, 0.6416], ["O", 0.3194, 0.3472, 0.7043], ["O", 0.6369, 0.6329, 0.9788], ["O", 0.5009, 0.1545, 0.7213], ["O", 0.2389, 0.251, 0.8835], ["O", 0.4727, 0.6759, 0.5772], ["Hf", 0.2984, 0.7547, 0.7216], ["Hf", 0.8242, 0.9408, 0.9042], ["O", 0.7459, 0.5072, 0.5628], ["O", 0.2579, 0.5837, 0.7423], ["O", 0.2463, 0.1857, 0.6172], ["O", 0.2815, 0.5707, 0.5358], ["Hf", 0.9932, 0.2429, 0.5068], ["O", 0.4596, 0.759, 0.9433], ["Hf", 0.5741, 0.6893, 0.754], ["O", 0.5403, 0.5129, 0.763], ["O", 0.0372, 0.6232, 0.6905], ["O", 0.0755, 0.0066, 0.8184], ["Hf", 0.7039, 0.3598, 0.9163], ["O", 0.9048, 0.8367, 0.8548], ["Hf", 0.1953, 0.2402, 0.7346], ["O", 0.8397, 0.3259, 0.6278], ["O", 0.509, 0.2929, 0.7955], ["O", 0.9241, 0.8759, 0.6579], ["Sc", 0.1702, 0.5195, 0.8094], ["O", 0.4585, 0.3265, 0.5742], ["Hf", 0.3482, 0.2353, 0.8254], ["Hf", 0.5822, 0.6612, 0.9143], ["O", 0.1322, 0.7097, 0.5767], ["O", 0.4253, 0.8107, 0.7674], ["O", 0.9428, 0.9684, 0.7446], ["O", 0.7734, 0.0356, 0.796], ["Hf", 0.0667, 0.744, 0.6396], ["O", 0.9988, 0.1507, 0.6513], ["O", 0.8293, 0.5484, 0.8791], ["Hf", 0.6319, 0.6308, 0.543], ["O", 0.3948, 0.9201, 0.6894], ["O", 0.3864, 0.3553, 0.9779], ["O", 0.6504, 0.0776, 0.472], ["O", 0.8817, 0.8797, 0.9677], ["Hf", 0.6581, 0.173, 0.8221], ["Sc", 0.8608, 0.1473, 0.6083], ["O", 0.6741, 0.7986, 0.7979], ["O", 0.2379, 0.4969, 0.9383], ["O", 0.4807, 0.6875, 0.6955], ["O", 0.6811, 0.354, 0.851], ["O", 0.023, 0.2474, 0.833], ["O", 0.9376, 0.0522, 0.4999], ["O", 0.0056, 0.1948, 0.7364], ["O", 0.8191, 0.2695, 0.4934], ["O", 0.723, 0.7975, 0.5458], ["Hf", 0.1051, 0.3049, 0.6139], ["O", 0.694, 0.0814, 0.8776], ["O", 0.7122, 0.3025, 0.7255], ["O", 0.7879, 0.5452, 0.7943], ["O", 0.393, 0.0337, 0.9495], ["Hf", 0.0499, 0.2166, 0.8971], ["O", 0.3074, 0.8121, 0.4984], ["O", 0.2288, 0.3382, 0.789], ["O", 0.0551, 0.4777, 0.8623], ["O", 0.6548, 0.6511, 0.4732], ["Hf", 0.5437, 0.09, 0.9222], ["Hf", 0.3643, 0.405, 0.5291], ["O", 0.8073, 0.4546, 0.9588], ["O", 0.7678, 0.1283, 0.6684], ["O", 0.6277, 0.9021, 0.6397], ["Hf", 0.7774, 0.8858, 0.7541], ["O", 0.5886, 0.633, 0.8473], ["O", 0.3585, 0.331, 0.4723], ["O", 0.1621, 0.701, 0.8167], ["O", 0.9972, 0.4375, 0.4959], ["O", 0.6187, 0.9497, 0.7285], ["O", 0.8058, 0.9953, 0.5789], ["O", 0.9097, 0.7479, 0.7767], ["O", 0.0146, 0.6497, 0.9526], ["O", 0.0779, 0.3598, 0.6817], ["O", 0.1517, 0.856, 0.7364], ["O", 0.5364, 0.3817, 0.6651], ["O", 0.8777, 0.3189, 0.8926], ["Hf", 0.7842, 0.8288, 0.6105], ["O", 0.5087, 0.0583, 0.8127], ["Hf", 0.8683, 0.292, 0.6926], ["O", 0.8371, 0.482, 0.6879], ["O", 0.1762, 0.3619, 0.547], ["Hf", 0.1998, 0.5058, 0.6858], ["Hf", 0.6023, 0.0621, 0.6755], ["O", 0.2102, 0.0879, 0.696], ["Hf", 0.0421, 0.0048, 0.69], ["O", 0.256, 0.4308, 0.6273], ["Hf", 0.5063, 0.7625, 0.6372], ["Hf", 0.8898, 0.4065, 0.8294], ["Hf", 0.401, 0.3048, 0.6331], ["Hf", 0.9465, 0.1175, 0.7936], ["O", 0.5442, 0.4683, 0.9114], ["O", 0.4681, 0.1214, 0.6353], ["O", 0.1147, 0.6311, 0.4754], ["O", 0.4749, 0.2219, 0.8805], ["Hf", 0.9759, 0.5005, 0.9218], ["O", 0.9525, 0.0675, 0.9028], ["O", 0.036, 0.3383, 0.9495], ["O", 0.7355, 0.7123, 0.7219], ["O", 0.8486, 0.8638, 0.4645], ["O", 0.6824, 0.994, 0.9512], ["O", 0.7125, 0.7801, 0.8972], ["Sc", 0.5409, 0.4643, 0.8303], ["Hf", 0.7832, 0.6984, 0.8398], ["Hf", 0.4419, 0.0028, 0.7576], ["O", 0.9965, 0.2117, 0.5701], ["O", 0.2477, 0.6812, 0.6603], ["Hf", 0.3068, 0.7475, 0.557], ["O", 0.1203, 0.1755, 0.4676], ["O", 0.371, 0.8732, 0.6026], ["Hf", 0.1002, 0.5335, 0.5406], ["O", 0.5112, 0.51, 0.5089], ["O", 0.1398, 0.1321, 0.9662], ["O", 0.6081, 0.2369, 0.9561], ["O", 0.0106, 0.4766, 0.5961], ["O", 0.6709, 0.6751, 0.6207], ["Hf", 0.8336, 0.5142, 0.6185], ["O", 0.817, 0.2577, 0.7983], ["Hf", 0.0629, 0.8375, 0.7974], ["O", 0.9078, 0.6874, 0.6095], ["O", 0.3625, 0.4402, 0.8477], ["Hf", 0.8917, 0.5892, 0.7387]]}, "structure_after_r2scan": {"lattice_angstrom": [[10.9, 0.0, 0.0], [0.0, 10.9, 0.0], [0.0, 0.0, 30.673]], "sites_fractional": [["Ga", 0.9687, 0.9843, 0.4464], ["Ga", 0.2399, 0.2452, 0.44], ["Ga", 0.0173, 0.5142, 0.4413], ["Ga", 0.2249, 0.7361, 0.4497], ["Ga", 0.5301, 0.0166, 0.4336], ["Ga", 0.7312, 0.2198, 0.4475], ["Ga", 0.5299, 0.5308, 0.4498], ["Ga", 0.7518, 0.7426, 0.4391], ["P", 0.1267, 0.3791, 0.3963], ["P", 0.3725, 0.1193, 0.3995], ["P", 0.1173, 0.8745, 0.4044], ["P", 0.3732, 0.6256, 0.4054], ["P", 0.6216, 0.372, 0.4063], ["P", 0.869, 0.1221, 0.3981], ["P", 0.6233, 0.8643, 0.3951], ["P", 0.8753, 0.6168, 0.3979], ["Ga", 0.9975, 0.2495, 0.3554], ["Ga", 0.2449, 0.9928, 0.3563], ["Ga", 0.9997, 0.7501, 0.356], ["Ga", 0.2549, 0.5035, 0.3556], ["Ga", 0.4994, 0.2528, 0.3566], ["Ga", 0.7495, 0.999, 0.3535], ["Ga", 0.4897, 0.7432, 0.3549], ["Ga", 0.7459, 0.4911, 0.3563], ["P", 0.125, 0.125, 0.3109], ["P", 0.375, 0.375, 0.3109], ["P", 0.125, 0.625, 0.3109], ["P", 0.375, 0.875, 0.3109], ["P", 0.625, 0.125, 0.3109], ["P", 0.875, 0.375, 0.3109], ["P", 0.625, 0.625, 0.3109], ["P", 0.875, 0.875, 0.3109], ["Ga", 0.0, 0.0, 0.2665], ["Ga", 0.25, 0.25, 0.2665], ["Ga", 0.0, 0.5, 0.2665], ["Ga", 0.25, 0.75, 0.2665], ["Ga", 0.5, 0.0, 0.2665], ["Ga", 0.75, 0.25, 0.2665], ["Ga", 0.5, 0.5, 0.2665], ["Ga", 0.75, 0.75, 0.2665], ["P", 0.125, 0.375, 0.2221], ["P", 0.375, 0.125, 0.2221], ["P", 0.125, 0.875, 0.2221], ["P", 0.375, 0.625, 0.2221], ["P", 0.625, 0.375, 0.2221], ["P", 0.875, 0.125, 0.2221], ["P", 0.625, 0.875, 0.2221], ["P", 0.875, 0.625, 0.2221], ["Ga", 0.0, 0.25, 0.1777], ["Ga", 0.25, 0.0, 0.1777], ["Ga", 0.0, 0.75, 0.1777], ["Ga", 0.25, 0.5, 0.1777], ["Ga", 0.5, 0.25, 0.1777], ["Ga", 0.75, 0.0, 0.1777], ["Ga", 0.5, 0.75, 0.1777], ["Ga", 0.75, 0.5, 0.1777], ["P", 0.125, 0.125, 0.1333], ["P", 0.375, 0.375, 0.1333], ["P", 0.125, 0.625, 0.1333], ["P", 0.375, 0.875, 0.1333], ["P", 0.625, 0.125, 0.1333], ["P", 0.875, 0.375, 0.1333], ["P", 0.625, 0.625, 0.1333], ["P", 0.875, 0.875, 0.1333], ["Ga", 0.0052, 0.9983, 0.0844], ["Ga", 0.2523, 0.2502, 0.0898], ["Ga", 0.0008, 0.5012, 0.0889], ["Ga", 0.2452, 0.7534, 0.0855], ["Ga", 0.4998, 0.0002, 0.09], ["Ga", 0.7557, 0.2462, 0.0882], ["Ga", 0.4961, 0.5037, 0.0901], ["Ga", 0.7498, 0.7498, 0.0908], ["P", 0.1302, 0.3769, 0.0452], ["P", 0.3788, 0.1262, 0.0462], ["P", 0.1347, 0.8804, 0.0345], ["P", 0.3704, 0.6208, 0.0427], ["P", 0.6321, 0.3847, 0.0488], ["P", 0.8793, 0.1281, 0.0387], ["P", 0.6239, 0.8731, 0.0469], ["P", 0.8837, 0.6383, 0.0466], ["Ga", 0.0385, 0.2371, 0.9981], ["Ga", 0.2555, 0.0356, 0.9902], ["Ga", 0.9861, 0.7639, 0.9928], ["Ga", 0.2671, 0.4764, 0.9972], ["Ga", 0.4995, 0.2676, 0.0085], ["Ga", 0.7681, 0.9708, 0.0026], ["Ga", 0.5066, 0.7422, 0.0029], ["Ga", 0.7412, 0.5294, 0.0079], ["O", 0.9825, 0.4791, 0.7741], ["O", 0.2797, 0.1227, 0.7748], ["Hf", 0.35, 0.3775, 0.9125], ["Hf", 0.5292, 0.3424, 0.7283], ["Sc", 0.7687, 0.9666, 0.5118], ["O", 0.1217, 0.9147, 0.6422], ["Hf", 0.2788, 0.0191, 0.6411], ["O", 0.2895, 0.3453, 0.7031], ["O", 0.6351, 0.6382, 0.9819], ["O", 0.4854, 0.1531, 0.7218], ["O", 0.2304, 0.2486, 0.8833], ["O", 0.452, 0.6825, 0.5744], ["Hf", 0.2698, 0.7584, 0.7194], ["Hf", 0.8145, 0.9379, 0.9044], ["O", 0.724, 0.5066, 0.5631], ["O", 0.231, 0.5866, 0.7404], ["O", 0.2187, 0.1887, 0.618], ["O", 0.2639, 0.5721, 0.5365], ["Hf", 0.9866, 0.2417, 0.5069], ["O", 0.4539, 0.7609, 0.9457], ["Hf", 0.5468, 0.6908, 0.7489], ["O", 0.5188, 0.5149, 0.7606], ["O", 0.0065, 0.6237, 0.6882], ["O", 0.0554, 0.0058, 0.815], ["Hf", 0.6897, 0.3522, 0.9189], ["O", 0.8858, 0.838, 0.8514], ["Hf", 0.173, 0.2398, 0.7362], ["O", 0.8364, 0.3293, 0.625], ["O", 0.4998, 0.2914, 0.7953], ["O", 0.8982, 0.8781, 0.6554], ["Sc", 0.1447, 0.5183, 0.8072], ["O", 0.4347, 0.3314, 0.5764], ["Hf", 0.3362, 0.2379, 0.8258], ["Hf", 0.5743, 0.6578, 0.9183], ["O", 0.1101, 0.7149, 0.5741], ["O", 0.3984, 0.8102, 0.7651], ["O", 0.9111, 0.9704, 0.7426], ["O", 0.7466, 0.0312, 0.7961], ["Hf", 0.0413, 0.7453, 0.6369], ["O", 0.9698, 0.1491, 0.6522], ["O", 0.8298, 0.5516, 0.8754], ["Hf", 0.6136, 0.6324, 0.5424], ["O", 0.3668, 0.9234, 0.689], ["O", 0.3755, 0.3458, 0.9795], ["O", 0.6438, 0.0764, 0.4715], ["O", 0.8794, 0.8792, 0.9677], ["Hf", 0.6361, 0.168, 0.8255], ["Sc", 0.8394, 0.1488, 0.6059], ["O", 0.6461, 0.7888, 0.7965], ["O", 0.2398, 0.4983, 0.9383], ["O", 0.4525, 0.6898, 0.6917], ["O", 0.6649, 0.3537, 0.8544], ["O", 0.0059, 0.2448, 0.8308], ["O", 0.9323, 0.0496, 0.5005], ["O", 0.9823, 0.1964, 0.7369], ["O", 0.8101, 0.2633, 0.4957], ["O", 0.7053, 0.7985, 0.5432], ["Hf", 0.0779, 0.3086, 0.6138], ["O", 0.6819, 0.0692, 0.8786], ["O", 0.7007, 0.3032, 0.7271], ["O", 0.761, 0.5377, 0.7936], ["O", 0.3835, 0.0274, 0.9514], ["Hf", 0.0375, 0.2178, 0.8948], ["O", 0.2955, 0.8141, 0.4965], ["O", 0.2167, 0.3424, 0.7895], ["O", 0.047, 0.4655, 0.8619], ["O", 0.6462, 0.6482, 0.4728], ["Hf", 0.5343, 0.0794, 0.9241], ["Hf", 0.3471, 0.4064, 0.5294], ["O", 0.7965, 0.4582, 0.9568], ["O", 0.7368, 0.1391, 0.6642], ["O", 0.6021, 0.9067, 0.6363], ["Hf", 0.7497, 0.8845, 0.7546], ["O", 0.5787, 0.6255, 0.8525], ["O", 0.3487, 0.3222, 0.4746], ["O", 0.1366, 0.6994, 0.8167], ["O", 0.9832, 0.4371, 0.4939], ["O", 0.5947, 0.9438, 0.7259], ["O", 0.7844, 0.9975, 0.5769], ["O", 0.8838, 0.7447, 0.7749], ["O", 0.0093, 0.6465, 0.952], ["O", 0.0481, 0.362, 0.6813], ["O", 0.121, 0.854, 0.7352], ["O", 0.5143, 0.3766, 0.6662], ["O", 0.8658, 0.3186, 0.8928], ["Hf", 0.7605, 0.8321, 0.6083], ["O", 0.4877, 0.0561, 0.8118], ["Hf", 0.8518, 0.2906, 0.6906], ["O", 0.8102, 0.4806, 0.6861], ["O", 0.1559, 0.3622, 0.5458], ["Hf", 0.1697, 0.5079, 0.6849], ["Hf", 0.5782, 0.0621, 0.6736], ["O", 0.1839, 0.0885, 0.6962], ["Hf", 0.0172, 0.0024, 0.69], ["O", 0.2295, 0.4337, 0.6272], ["Hf", 0.4822, 0.7666, 0.6341], ["Hf", 0.8722, 0.4033, 0.8294], ["Hf", 0.3732, 0.3067, 0.6348], ["Hf", 0.9215, 0.1147, 0.7931], ["O", 0.5371, 0.4638, 0.9197], ["O", 0.4399, 0.1235, 0.6364], ["O", 0.106, 0.6304, 0.4737], ["O", 0.4716, 0.2097, 0.8803], ["Hf", 0.9658, 0.4992, 0.9207], ["O", 0.9418, 0.0669, 0.9011], ["O", 0.0293, 0.3376, 0.9486], ["O", 0.7112, 0.7091, 0.7197], ["O", 0.8465, 0.861, 0.4647], ["O", 0.676, 0.9881, 0.9529], ["O", 0.7057, 0.7749, 0.8988], ["Sc", 0.5373, 0.4647, 0.8266], ["Hf", 0.7607, 0.6951, 0.8393], ["Hf", 0.4194, 0.003, 0.757], ["O", 0.9822, 0.2062, 0.5698], ["O", 0.2184, 0.682, 0.6589], ["Hf", 0.2853, 0.7515, 0.5549], ["O", 0.1107, 0.1723, 0.4665], ["O", 0.3451, 0.8765, 0.6015], ["Hf", 0.0831, 0.536, 0.539], ["O", 0.4935, 0.5119, 0.5083], ["O", 0.1317, 0.128, 0.967], ["O", 0.5987, 0.2268, 0.958], ["O", 0.9939, 0.4843, 0.5951], ["O", 0.6465, 0.6799, 0.6184], ["Hf", 0.8161, 0.5164, 0.6174], ["O", 0.7933, 0.2522, 0.8018], ["Hf", 0.0351, 0.8338, 0.7985], ["O", 0.8835, 0.6904, 0.6062], ["O", 0.3669, 0.4301, 0.8494], ["Hf", 0.8623, 0.5869, 0.7376]]}, "definitions": "The barrier for holes is the channel's valence edge less the insulator's, and that for electrons is the insulator's conduction edge less the channel's. By our own rule, the glass's valence edge passes over one filled level for every 20 anions, which in oxides usually puts it 0.2 to 0.7 eV under the highest, and with nitrogen can put it further. Its conduction edge passes over up to as many empty levels that are spread over fewer than ten atoms.", "run_times": ["r²SCAN and HSE06 on the channel's crystal in our DFT code (8 atoms): 15 s on 16 vCPUs (AMD EPYC).", "melt, quench and vibrations of the glass with PET-MAD, 6 runs (106 atoms): 2,211 to 2,326 s each on 4 vCPUs (AMD EPYC).", "r²SCAN relaxation of the glass in our DFT code, 6 runs (106 atoms): 157 to 809 s each on 16 vCPUs (AMD EPYC, Intel Xeon).", "levels of the glass in our DFT code, once with HSE06 and twice with dielectric-dependent PBE0, 6 runs (106 atoms): 526 to 819 s each on 16 vCPUs (AMD EPYC, Intel Xeon).", "melt and quench of the insulator on the channel with PET-MAD, 10 runs (218 atoms): 744 to 1,340 s each on 16 vCPUs (AMD EPYC, Intel Xeon).", "r²SCAN relaxation of the stack in our DFT code, 10 runs (218 atoms): 202 to 871 s each on 16 vCPUs (AMD EPYC, Intel Xeon)."]}